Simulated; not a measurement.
{"formula": "Tl2ZnNiF6", "space_group": "P4/mmm", "property": "Bader charges", "method": {"name": "r²SCAN+U (U = 2.4 eV on Ni), with Bader's analysis of the density", "program": "our DFT code", "known_error": "In our tests on over 100 crystals, our DFT code's and VASP's mean charges of an element differed by 0.01 e in the median, and by about 0.3 e at most, in perchlorates, where our DFT code's match a calculation with all the electrons."}, "notes": ["A Bader charge is not an oxidation state: in a salt it's usually smaller, and in an alloy it also counts how the atoms share the space.", "Our own script averages the atoms' charges, and gives any maximum of the density on a bond between two like atoms of a non-metal or metalloid to those atoms.", "The values leave out spin–orbit coupling.", "The remaining notes are on the crystal's structure and ground state.", "In our tests on five chlorides and bromides, the gap in r²SCAN with a U was up to 1.5 eV too narrow. We have tested no fluoride, whose gap may be several eV too narrow.", "r²SCAN+U can choose the wrong magnetic order, or give one to a crystal that really has none."], "structure": {"cell": {"a": 5.808, "c": 4.101}, "sites": [["Tl", "2e", 0, 0.5, 0.5], ["Zn", "1a", 0, 0, 0], ["Ni", "1c", 0.5, 0.5, 0], ["F", "1b", 0, 0, 0.5], ["F", "1d", 0.5, 0.5, 0.5], ["F", "4j", 0.2514, 0.2514, 0]], "relaxed_in": "r²SCAN+U (U = 2.4 eV on Ni)", "starting_structure": "a calculated one, made by putting other elements into a structure from the Materials Project or the Crystallography Open Database and relaxing it with the learned potential PET-OMat"}, "values": {"mean_charges_e": {"Tl": 0.89, "Zn": 1.52, "Ni": 1.5, "F": -0.8}, "mean_basin_volumes_Å3": {"Tl": 23.6, "Zn": 8.6, "Ni": 8.8, "F": 12.3}}, "ground_state": {"method": "r²SCAN+U", "program": "our DFT code", "energy_above_hull_meV_per_atom": 1, "magnetic_order": "antiferromagnetic"}, "run_times": {"this_property": ["Our DFT code, r²SCAN+U single point with Bader charges (20 atoms, 192 k-points, spin-polarised): 22 s on 16 vCPUs (Intel Xeon)."]}}